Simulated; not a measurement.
{"formula": "SnGe2TeSe2", "space_group": "Cmc2_1", "property": "spin–orbit splittings at the band edges", "method": {"name": "r²SCAN with spin–orbit coupling", "program": "dft", "known_error": "In our tests on 11 semiconductors with no atom heavier than tellurium, r²SCAN's split-off energies were typically 5% under the measured ones (in Carrier and Wei, arXiv:cond-mat/0403409), while its gaps are usually too narrow, and its spin splittings have had only one test against measurement (Sakano et al., arXiv:1205.3005)."}, "notes": ["The bands, and so the gap, were made self-consistent with spin–orbit coupling, with no atom moved.", "Coordinates of k are in the reciprocal axes of the conventional cell.", "The remaining notes are on the crystal's structure and ground state.", "Without spin–orbit coupling, a narrow gap in r²SCAN+rVV10 of a compound of Sb, Te, Hg or Tl can be too wide as well as too narrow."], "values": {"r²SCAN_gap_without_the_coupling_eV": 0.62, "r²SCAN_gap_with_the_coupling_eV": 0.51, "valence_top_at": "near k = (0.02, 0.52, 0.48)", "conduction_bottom_at": "near k = (0.42, 0.46, 0.45)", "valence_spin_splitting_meV": 34, "conduction_spin_splitting_meV": 78}, "structure": {"cell": {"a": 17.612, "b": 6.149, "c": 6.105}, "sites": [["Sn", "4a", 0, 0.2483, 0], ["Ge", "8b", 0.1678, 0.2053, 0.4546], ["Te", "4a", 0, 0.2531, 0.5088], ["Se", "8b", 0.1683, 0.2027, 0.0321]], "relaxed_in": "r²SCAN+rVV10", "starting_structure": "a calculated one from the Alexandria database"}, "ground_state": {"method": "r²SCAN+rVV10", "program": "dft", "energy_above_hull_meV_per_atom": 86, "magnetic_order": "none"}, "notes_on_the_results": {"notes": ["Without the coupling, neither edge is a threefold level that lies clear of the other bands, so no split-off energy is given.", "Spins at the valence edge: the band's two branches lie 34 meV apart. The edge lies 0.174 Å⁻¹ from the zone-boundary point k = (0.5, 0.5, 0.5), where time reversal makes them meet, and 69 meV higher than the band there. That is more than the splitting, so the edge has been moved by something else, and no linear coefficient describes it.", "Spins at the conduction edge: the band's two branches lie 78 meV apart. The edge lies 0.075 Å⁻¹ from the zone-boundary point k = (0.5, 0.5, 0.5), where time reversal makes them meet, and 78 meV lower than the band there. The mean of the two branches is lower at the edge too, and without the coupling the edge already lies 0.12 Å⁻¹ from that point. So it has been moved by something besides the splitting, and no linear coefficient describes it. Close to that point the band's branches part by 2αk, with α of 0.95 eV Å along [0 0 1] and next to nothing across it, which doesn't count as the edge's."]}, "run_times": {"this_property": ["r²SCAN single point, 2 runs (12 atoms): 16 s (36 k-points) and 31 s (144 k-points) on 4 vCPUs (AMD EPYC).", "r²SCAN single point with band energies, 5 runs (12 atoms, 75 k-points): from 12 s (bands at 47 k-points) to 17 s (bands at 66 k-points) on 16 vCPUs (AMD EPYC), summing to 76 s.", "r²SCAN+SOC single point with band energies (12 atoms, 75 k-points, with a search for the band edges over many further k-points): 59 s on 16 vCPUs (AMD EPYC).", "Together these used 39 vCPU-minutes."]}}